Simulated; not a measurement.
{"formula": "Na2MgPb", "space_group": "P6_3/mmc", "property": "plasma frequency and Fermi velocity", "method": {"name": "r²SCAN", "program": "The DFT code and BoltzTraP2 26.3.1", "known_error": "In our tests on 28 metals, its plasma frequencies missed the measured ones by 13% in the median and were mostly too high, most of all in the magnets Fe and FeSn, at 1.7 and 2.6 times the measured."}, "caution": "Some of these results are doubtful; see the notes after them.", "structure": {"cell": {"a": 5.094, "c": 10.13}, "sites": [["Na", "4f", "1/3", "2/3", 0.5803], ["Mg", "2b", 0, 0, 0.25], ["Pb", "2c", "1/3", "2/3", 0.25]], "relaxed_in": "r²SCAN", "starting_structure": "a measured one from the Crystallography Open Database"}, "values": {"plasma_frequency_eV": null, "rms_fermi_velocity_1e5_m_per_s": null, "resistivity_times_mean_free_path_1e-16_ohm_m2": null}, "ground_state": {"method": "r²SCAN", "program": "dft", "energy_above_hull_meV_per_atom": 0, "magnetic_order": "none"}, "notes_on_the_results": {"notes": ["BoltzTraP2 interpolated the bands from 490 irreducible k-points. The sums over the Fermi surface are at 300 K, without spin–orbit coupling. The plasma frequency is Drude's, unscreened. All electrons are taken to have one mean free path λ, which isn't calculated. Correlations that make electrons heavier are left out. The figures below failed a check, so they are only a guide, and aren't given as values.", "The plasma frequency is 0.39 eV in the ab plane and 0.16 along c, with a root mean square of 0.33. The root-mean-square velocity is 3.67 × 10⁵ m/s. On their own k-mesh, these sums have 0.009 states per eV and atom at the Fermi level.", "The resistivity times λ is 1700 × 10⁻¹⁶ Ω m² in the ab plane and 9200 along c, with a harmonic mean of 2300. A product of over 999 isn't given as a value, since it is only rough, and the k-mesh's noise can make it far too low.", "With under 0.02 states per eV and atom at the Fermi level the sums are unsure, since the k-meshes may miss or misjudge such small pockets of carriers. The valence and conduction bands overlap by next to nothing, if at all, so the number of carriers depends strongly on the temperature.", "A plasma frequency under 0.2 eV may be mostly the k-mesh's noise.", "The remaining notes are on the crystal's structure and ground state.", "An estimate puts this formula's other structure higher. It rests on a stored DFT result in the DFT code's r²SCAN+rVV10, shifted by a fit to the scale of the DFT code's r²SCAN. Only the shift depends on a structure that a learned potential relaxed.", "The ground state's bands, in r²SCAN, touch or overlap only slightly, and that functional can close a real gap."]}, "run_times": {"this_property": ["r²SCAN single point with band energies, 2 runs (8 atoms, 256 k-points): 7 s (bands at 36 k-points) and 10 s (bands at 84 k-points) on 4 vCPUs (AMD EPYC).", "r²SCAN single point with band energies, 5 runs (8 atoms, 256 k-points): from 7 s (bands at 185 k-points) to 13 s (bands at 490 k-points) on 16 vCPUs (AMD EPYC), summing to 51 s.", "BoltzTraP2, band interpolation and Boltzmann transport, 4 runs (8 atoms): from 4 s (5 bands, 36 irreducible k-points) to 5 s (6 bands, 490 irreducible k-points) on 4 vCPUs (AMD EPYC), summing to 18 s.", "Together these used 16 vCPU-minutes."]}}